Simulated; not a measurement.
{"formula": "Zn2MnWO6", "space_group": "R3", "property": "effective masses", "method": {"name": "r²SCAN+U without spin–orbit coupling or phonons, as the bare bands' conductivity masses, averaged over each edge's carriers at 300 K", "program": "The DFT code and BoltzTraP2 26.3.1"}, "notes": ["A carrier's mass is the harmonic mean over directions.", "The distance to the next band is the least at one k-point, among the states within 0.1 eV of the edge.", "Spin–orbit coupling on its heavy atoms can change the masses markedly.", "The moments are held in their order, which a real crystal may have lost at 300 K. Another order, even of nearly the same energy, can halve or double a heavy mass.", "Values are capped at 50 mₑ. A heavier mass is only rough, and the interpolation's noise can make it far too light.", "These masses can depend strongly on the U, and with the same U two codes differed by a quarter in one of our tests. Real carriers in such a crystal may hop as small polarons, which are left out.", "The remaining notes are on the crystal's structure and ground state.", "In our tests on oxides of divalent Mn or Ni, the gap in r²SCAN with a U was mostly too narrow, by up to 1.8 eV.", "r²SCAN+U can choose the wrong magnetic order, or give one to a crystal that really has none."], "caution": "Some of these results are doubtful; see the notes after them.", "values": {"electron_mass_mₑ": 2.0, "electron_masses_by_direction_mₑ": {"in the ab plane": 1.3, "along c": "over 50"}, "electron_density_of_states_mass_mₑ": 6.0, "effective_density_of_conduction_states_at_300_K_per_cm3": 3.7e+20, "distance_to_the_next_conduction_band_of_its_spin_eV": 0.08, "hole_mass_mₑ": 8.0, "hole_masses_by_direction_mₑ": {"in the ab plane": 5.6, "along c": "over 50"}, "hole_density_of_states_mass_mₑ": 18, "effective_density_of_valence_states_at_300_K_per_cm3": 1.9e+21, "distance_to_the_next_valence_band_of_its_spin_eV": 0.0}, "structure": {"cell": {"a": 5.234, "c": 14.009}, "sites": [["Zn", "3a", 0, 0, 0], ["Zn", "3a", 0, 0, 0.4658], ["Mn", "3a", 0, 0, 0.7109], ["W", "3a", 0, 0, 0.2113], ["O", "9b", 0.0148, 0.6993, 0.2764], ["O", "9b", 0.0487, 0.3774, 0.7814]], "relaxed_in": "r²SCAN+U (U = 1.7 eV on Mn and 3 eV on W)", "starting_structure": "a calculated one from the Alexandria database"}, "ground_state": {"method": "r²SCAN+U", "program": "dft", "energy_above_hull_meV_per_atom": 68, "magnetic_order": "antiferromagnetic"}, "notes_on_the_results": {"notes": ["Electrons: 1.33 mₑ in the ab plane and 55 along c, with a harmonic mean of 1.97. Their density-of-states mass, with all bands and valleys, is 6.01 mₑ. At the edge's own wavevector, the next band of its spin lies 0.11 eV higher. Among the states within 0.1 eV of the edge, that vertical distance falls to about 0.08 eV.", "Holes: 5.59 mₑ in the ab plane and 57 along c, with a harmonic mean of 7.99. Their density-of-states mass, with all bands and valleys, is 17.9 mₑ. At the edge's own wavevector, the next band of its spin lies 0.01 eV lower. Among the states within 0.1 eV of the edge, that vertical distance falls to zero.", "The magnetic cell is twice as large as the crystal's primitive cell. That folds the bands, so the next band can be the same one, brought from another wavevector."], "on_the_method": {"known_error": "We have no test on magnets or on bands as narrow as its holes', whose masses depend strongly on the functional and the U, and whose real carriers often hop as small polarons."}}, "run_times": {"this_property": ["r²SCAN+U single point with band energies, 6 runs (20 atoms, 196 k-points, spin-polarised): from 17 s (bands at 1 k-point) to 2.9 min (bands at 320 k-points) on 16 vCPUs (Intel Xeon), summing to 11 min.", "BoltzTraP2, band interpolation and Boltzmann transport (20 atoms, 12 bands, 562 irreducible k-points): 8 s on 4 vCPUs (AMD EPYC).", "Together these used 3.0 vCPU-hours."]}}